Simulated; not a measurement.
{"formula": "HoAsS", "space_group": "Pnma", "property": "shifts of the vibrations at Γ with pressure", "method": {"name": "harmonic modes at Γ, from force constants by perturbation theory in r²SCAN, in cells with 2% less and more volume, with the shape and atoms relaxed", "program": "Our DFT code, with our own scripts for the modes and their slopes", "known_error": "In our only test on a metal, Sb, the slope was nearly twice the measured one, while in 14 insulators without moments, half of 62 measured slopes, all under 10 cm⁻¹ per GPa, were met within 0.4."}, "notes": ["A Grüneisen parameter is −d ln ν/d ln V, and a slope is that times the frequency over the bulk modulus, both at zero pressure and 0 K.", "Under 50 cm⁻¹ neither a Grüneisen parameter nor a slope counts as a value, since a small error in the forces can change them much.", "In our tests, two codes' Grüneisen parameters differed by up to 0.15 for lines above 170 cm⁻¹, and mostly by up to 0.4 for those from 90 to 150, and none under 90 was compared. For a line near 90 cm⁻¹ that pressure softens fast, they were −5.9 and −4.4.", "In our tests on 20 non-magnetic metals in r²SCAN, 1.5 times the k-points along each axis changed the highest line's Grüneisen parameter by 3% or less in 18, and by 10 and 14% in the other two.", "The k-points can move a metal's low modes far: in our tests a denser mesh raised one by half in one metal, and made a large imaginary one real in another.", "Our tests of these vibrations against measurement had no crystal with a partly filled 4f shell in the core.", "The remaining notes are on the crystal's structure and ground state.", "Ho is calculated as trivalent, with its 4f electrons held in the core, so their moment and levels are left out. Its PAW file is pslibrary's, regenerated with an added f projector that was set by agreement with VASP."], "caution": "Some of these results are doubtful; see the notes after them.", "values": {"highest_mode_slope_cm-1_per_GPa": 2.0, "highest_mode_gruneisen_parameter": 0.68, "least_gruneisen_parameter_of_modes_from_50_cm-1": null, "modes": [{"frequency_cm-1": 44, "symmetry": "B3g", "allowed_in": "Raman", "gruneisen_parameter": null, "slope_cm-1_per_GPa": null, "kinetic_energy_and_motion": "Ho 84%"}, {"frequency_cm-1": 45, "symmetry": "Ag", "allowed_in": "Raman", "gruneisen_parameter": null, "slope_cm-1_per_GPa": null, "kinetic_energy_and_motion": "Ho 84%, S 16%"}, {"frequency_cm-1": 48, "symmetry": "Au", "allowed_in": "neither Raman nor infrared", "gruneisen_parameter": null, "slope_cm-1_per_GPa": null, "kinetic_energy_and_motion": "As 52%, Ho 45%"}, {"frequency_cm-1": 48, "symmetry": "B3u", "allowed_in": "infrared", "gruneisen_parameter": null, "slope_cm-1_per_GPa": null, "kinetic_energy_and_motion": "As 50%, Ho 47%"}, {"frequency_cm-1": 71, "symmetry": "B1g", "allowed_in": "Raman", "gruneisen_parameter": 0.3, "slope_cm-1_per_GPa": 0.2, "kinetic_energy_and_motion": "Ho 91%"}, {"frequency_cm-1": 73, "symmetry": "B2g", "allowed_in": "Raman", "gruneisen_parameter": 1.6, "slope_cm-1_per_GPa": 1.3, "kinetic_energy_and_motion": "Ho 94%"}, {"frequency_cm-1": 83, "symmetry": "B2u", "allowed_in": "infrared", "gruneisen_parameter": 2.2, "slope_cm-1_per_GPa": 2.0, "kinetic_energy_and_motion": "As 72%, Ho 24%"}, {"frequency_cm-1": 84, "symmetry": "B1u", "allowed_in": "infrared", "gruneisen_parameter": 1.7, "slope_cm-1_per_GPa": 1.5, "kinetic_energy_and_motion": "Ho 57%, As 42%"}, {"frequency_cm-1": 87, "symmetry": "B1u", "allowed_in": "infrared", "gruneisen_parameter": 2.2, "slope_cm-1_per_GPa": 2.1, "kinetic_energy_and_motion": "As 71%, Ho 25%"}, {"frequency_cm-1": 88, "symmetry": "Au", "allowed_in": "neither Raman nor infrared", "gruneisen_parameter": 2.1, "slope_cm-1_per_GPa": 2.0, "kinetic_energy_and_motion": "Ho 50%, As 48%"}, {"frequency_cm-1": 92, "symmetry": "B3u", "allowed_in": "infrared", "gruneisen_parameter": 2.1, "slope_cm-1_per_GPa": 2.1, "kinetic_energy_and_motion": "As 50%, Ho 48%"}, {"frequency_cm-1": 93, "symmetry": "B2g", "allowed_in": "Raman", "gruneisen_parameter": 1.2, "slope_cm-1_per_GPa": 1.2, "kinetic_energy_and_motion": "Ho 86%"}, {"frequency_cm-1": 109, "symmetry": "B3g", "allowed_in": "Raman", "gruneisen_parameter": null, "slope_cm-1_per_GPa": null, "kinetic_energy_and_motion": "As 99%; stretches As–As"}, {"frequency_cm-1": 113, "symmetry": "B1g", "allowed_in": "Raman", "gruneisen_parameter": null, "slope_cm-1_per_GPa": null, "kinetic_energy_and_motion": "As 95%; stretches As–As"}, {"frequency_cm-1": 131, "symmetry": "Ag", "allowed_in": "Raman", "gruneisen_parameter": 1.6, "slope_cm-1_per_GPa": 2.3, "kinetic_energy_and_motion": "Ho 94%"}, {"frequency_cm-1": 135, "symmetry": "B2g", "allowed_in": "Raman", "gruneisen_parameter": 1.2, "slope_cm-1_per_GPa": 1.8, "kinetic_energy_and_motion": "As 99%"}, {"frequency_cm-1": 135, "symmetry": "Ag", "allowed_in": "Raman", "gruneisen_parameter": 1.4, "slope_cm-1_per_GPa": 2.1, "kinetic_energy_and_motion": "As 94%"}, {"frequency_cm-1": 153, "symmetry": "B3u", "allowed_in": "infrared", "gruneisen_parameter": 2.5, "slope_cm-1_per_GPa": 4.1, "kinetic_energy_and_motion": "As 65%, Ho 34%"}, {"frequency_cm-1": 176, "symmetry": "B1u", "allowed_in": "infrared", "gruneisen_parameter": 1.62, "slope_cm-1_per_GPa": 3.1, "kinetic_energy_and_motion": "As 58%, Ho 41%"}, {"frequency_cm-1": 197, "symmetry": "Ag", "allowed_in": "Raman", "gruneisen_parameter": -0.39, "slope_cm-1_per_GPa": -0.8, "kinetic_energy_and_motion": "As 95%; stretches As–As"}, {"frequency_cm-1": 198, "symmetry": "B2g", "allowed_in": "Raman", "gruneisen_parameter": -0.57, "slope_cm-1_per_GPa": -1.2, "kinetic_energy_and_motion": "As 99%; stretches As–As"}, {"frequency_cm-1": 219, "symmetry": "B1u", "allowed_in": "infrared", "gruneisen_parameter": 2.35, "slope_cm-1_per_GPa": 5.5, "kinetic_energy_and_motion": "S 84%, Ho 16%"}, {"frequency_cm-1": 220, "symmetry": "B2u", "allowed_in": "infrared", "gruneisen_parameter": 2.24, "slope_cm-1_per_GPa": 5.3, "kinetic_energy_and_motion": "S 85%, Ho 15%"}, {"frequency_cm-1": 221, "symmetry": "Ag", "allowed_in": "Raman", "gruneisen_parameter": 2.23, "slope_cm-1_per_GPa": 5.3, "kinetic_energy_and_motion": "S 80%, Ho 15%"}, {"frequency_cm-1": 221, "symmetry": "B3g", "allowed_in": "Raman", "gruneisen_parameter": 2.23, "slope_cm-1_per_GPa": 5.3, "kinetic_energy_and_motion": "S 84%, Ho 15%"}, {"frequency_cm-1": 241, "symmetry": "B3u", "allowed_in": "infrared", "gruneisen_parameter": 1.29, "slope_cm-1_per_GPa": 3.4, "kinetic_energy_and_motion": "S 88%"}, {"frequency_cm-1": 264, "symmetry": "B1u", "allowed_in": "infrared", "gruneisen_parameter": 1.14, "slope_cm-1_per_GPa": 3.2, "kinetic_energy_and_motion": "S 99%"}, {"frequency_cm-1": 265, "symmetry": "Au", "allowed_in": "neither Raman nor infrared", "gruneisen_parameter": 1.71, "slope_cm-1_per_GPa": 4.9, "kinetic_energy_and_motion": "S 94%"}, {"frequency_cm-1": 266, "symmetry": "B1g", "allowed_in": "Raman", "gruneisen_parameter": 1.71, "slope_cm-1_per_GPa": 4.9, "kinetic_energy_and_motion": "S 94%"}, {"frequency_cm-1": 266, "symmetry": "B3u", "allowed_in": "infrared", "gruneisen_parameter": 1.71, "slope_cm-1_per_GPa": 4.9, "kinetic_energy_and_motion": "S 95%"}, {"frequency_cm-1": 267, "symmetry": "Ag", "allowed_in": "Raman", "gruneisen_parameter": 1.11, "slope_cm-1_per_GPa": 3.2, "kinetic_energy_and_motion": "S 100%"}, {"frequency_cm-1": 267, "symmetry": "B2g", "allowed_in": "Raman", "gruneisen_parameter": 1.71, "slope_cm-1_per_GPa": 4.9, "kinetic_energy_and_motion": "S 94%"}, {"frequency_cm-1": 277, "symmetry": "B2g", "allowed_in": "Raman", "gruneisen_parameter": 0.68, "slope_cm-1_per_GPa": 2.0, "kinetic_energy_and_motion": "S 86%"}], "bulk_modulus_GPa": 93, "percent_change_of_axes_for_1_percent_of_volume": {"a": 0.37, "b": 0.29, "c": 0.33}}, "structure": {"cell": {"a": 16.877, "b": 3.792, "c": 3.822}, "sites": [["Ho", "4c", 0.1456, 0.25, 0.2359], ["As", "4c", 0.0011, 0.25, 0.72], ["S", "4c", 0.3128, 0.25, 0.2382]], "relaxed_in": "r²SCAN", "starting_structure": "a calculated one from the Open Quantum Materials Database"}, "ground_state": {"method": "r²SCAN", "program": "our DFT code", "energy_above_hull_meV_per_atom": 0, "magnetic_order_without_4f_moments": "none"}, "notes_on_the_results": {"notes": ["In frozen waves, with the same functional and other k-points, the mode nearest to the one at 109 cm⁻¹ lies at 97, so that frequency is doubtful.", "In frozen waves, with the same functional and other k-points, the mode nearest to the one at 113 cm⁻¹ lies at 97, so that frequency is doubtful.", "The lines at 109 and 113 cm⁻¹ move too unevenly on the two sides to have a single slope. Squeezing and stretching give Grüneisen parameters of −5.43 and −3.16 at 109 cm⁻¹; −3.61 and −2.00 at 113 cm⁻¹. Any other figure for such a line is the mean of the two sides', and counts as no value.", "If it's really a metal, free electrons largely hide the infrared lines.", "A separate calculation of its harmonic spectrum, by frozen waves, found no imaginary mode at its own wavevectors.", "The remaining notes are on the crystal's structure and ground state.", "The ground state's bands, in r²SCAN, touch or overlap only slightly, and that functional can close a real gap."]}, "run_times": {"this_property": ["Our DFT code, r²SCAN relaxation in a fixed cell, 6 runs (12 atoms, 180 k-points): from 23 s (2 steps) to 34 s (4 steps) on 16 vCPUs (Intel Xeon), summing to 2.6 min.", "Our DFT code, r²SCAN DFPT Γ-point phonons with their ground state, 3 runs (12 atoms, 324 k-points): 17 to 25 min each on 16 vCPUs (Intel Xeon), summing to 59 min.", "Together these used 16 vCPU-hours."]}}